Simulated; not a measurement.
{"fragment": "CH3C(N)CHO", "formula": "C3H4NO", "face": "Cu(111)", "about": "Part of a network of reactions for the thermal atomic layer deposition of Cu on itself. The slab was cut from the crystal at rev-vdW-DF2's lattice (a = 3.608 Å), and is 6.2 Å thick, with its lowest 50% of atoms held. In rev-vdW-DF2's tests of this slab with Cl, CO and an adatom, a finer k-mesh than the energies' moved an energy of adsorption by up to 0.02 eV (1.4%), a wider cell (where the site was the same) by 0.03 eV (2.2%), and more held layers by 0.04 eV (3.0%), where the percentages are of those energies' mean size.", "method": "Plane-wave PAW DFT. rev-vdW-DF2 made the structures and vibrations, from starts that learned potentials proposed, and r²SCAN+rVV10, optB88-vdW and RPBE are single points on those structures. optB88-vdW is close kin to rev-vdW-DF2, so their agreement shows little, and RPBE has no dispersion, so it binds large fragments too weakly. A star marks what is adsorbed. Each fragment is alone in its cell on a clean face, where a film that grows is crowded and rough. Energies are electronic, with no zero-point energy unless they say so. The slab is Cu64, with its lowest 32 atoms held, in a cell of 0.90 nm² by 25 Å, with a dipole correction. Its k-mesh is 2×2 shifted for structures and 4×4 shifted for energies, which are extrapolated from a Gaussian smearing of 0.2 eV. Each energy had a search for lower electronic states. rev-vdW-DF2's also tested for a magnet, and the other methods have spin only where it found one. Free molecules and solids were relaxed in rev-vdW-DF2 too, in cells and meshes of their own, and each method has one cutoff for them and the slab. Atoms count as bonded within 1.22 times the sum of their covalent radii plus 0.1 Å, and hollows of different stacking aren't told apart. Wavenumbers are with the slab held still, so by the reduced mass the stretch of a bond to one of its atoms is too low, by up to about half where that atom is much the lighter.", "search": "The learned potential PET-MAD relaxed 112 starts, which were made by docking it at random sites. It then tried 96 changes to the lowest. Another learned potential relaxed 144 more starts. DFT relaxed 5 of the proposed structures.", "known_errors": ["Against 9 binding energies of H, O and small molecules on Ru, Rh and Ir, derived from measurements, the mean absolute error was 0.33 eV (29% of the mean size) in rev-vdW-DF2, 0.49 (43%) in r²SCAN+rVV10, 0.33 (29%) in optB88-vdW and 0.29 (25%) in RPBE. In rev-vdW-DF2, all of them were too strong. RPBE's error is mostly that of NH₃ and two alkanes, which it binds too weakly or not at all. In rev-vdW-DF2, 7 differences between them of over 0.2 eV (0.61 on average) were 25% off, and 100% had the right sign. So rev-vdW-DF2 missed our pass mark (0.2 eV and 25%, with differences under 50% off and 85% right in sign). Trends between faces are barely tested. No measured case had a halogen, a precursor or a large ligand, or was on Mo or a compound.", "A random 75 early fragments were searched again, about three times as hard and from another seed. In rev-vdW-DF2 that found a state over 0.1 eV lower (3% of a mean formation energy) in 6 of them, by at most 0.8 eV. The larger ones among them had had about 50 to 65 starts on PET-MAD, where later ones have 112."], "formation_energy_eV": {"reaction": "3 CH4(g) + NH3(g) + H2O(g) → CH3C(N)CHO* + 6.5 H2(g)", "rev-vdW-DF2": 4.16, "r²SCAN+rVV10": 4.43, "optB88-vdW": 4.0, "RPBE": 5.66, "range": "1.66 eV, 36% of their mean size (0.43 eV without RPBE)", "signs": "agree"}, "in_rev-vdW-DF2": {"bonded": "N to 3 Cu; O to 1 Cu", "bonds_to_the_slab_Å": {"N6–Cu(s)": [1.93, 1.94, 1.99], "O9–Cu(s)": [2.03]}, "own_bonds_Å": {"C1–H2": 1.1, "C1–H3": 1.1, "C1–H4": 1.1, "C1–C5": 1.5, "C5–N6": 1.33, "C5–C7": 1.44, "C7–H8": 1.11, "C7–O9": 1.26}, "bader_charge_e": -0.85, "bader_charges_e": {"C1": 0.02, "H2": 0.02, "H3": 0.02, "H4": 0.01, "C5": 0.52, "N6": -1.18, "C7": 0.8, "H8": 0.03, "O9": -1.1}, "work_function_eV": {"clean": 5.02, "with_it": 4.33}, "d_band_centre_of_the_bonded_atoms_when_clean_eV": -2.44, "largest_move_of_a_slab_atom_Å": 0.16, "wavenumbers_cm-1": "42 75 115 152 211 233 248 282 401 464 502 650 845 916 992 1002 1198 1300 1347 1353 1414 1430 1490 2918 2924 2968 3019", "poses_and_their_eV_above_it_on_the_structures_mesh": [["N to 3 Cu; O to 1 Cu", 0.0], ["N to 3 Cu; O to 1 Cu", 0.05], ["N to 3 Cu", 0.2]], "structure_Å": "C1 0.00 0.00 3.50; H2 0.80 -0.76 3.51; H3 -0.93 -0.52 3.22; H4 -0.12 0.41 4.51; C5 0.32 1.07 2.50; N6 0.52 0.75 1.22; C7 0.37 2.45 2.92; H8 0.25 2.64 4.00; O9 0.52 3.45 2.17; Cu(s) 1.82 1.49 0.00; Cu(s) 0.46 -0.84 0.13; Cu(s) -0.87 1.46 0.00; Cu(s) 0.49 3.67 0.15"}, "run_times": ["a search for a fragment's poses with the learned potential PET-MAD (73 atoms): 684 s on 16 vCPUs (AMD EPYC).", "relaxations with a learned potential, and not DFT (73 atoms): 36 s on one shared H100.", "rev-vdW-DF2 relaxation of a slab, 6 runs (64 to 73 atoms): 33 to 785 s each on 16 vCPUs (AMD EPYC, Intel Xeon).", "rev-vdW-DF2 single point on a slab, with a search for lower electronic states, 3 runs (64 to 73 atoms): 22 to 1,321 s each on 16 vCPUs (AMD EPYC, Intel Xeon).", "r²SCAN+rVV10 single point on a slab, with a search for lower electronic states, 2 runs (64 to 73 atoms): 210 to 292 s each on 16 vCPUs (AMD EPYC, Intel Xeon).", "optB88-vdW single point on a slab, with a search for lower electronic states, 2 runs (64 to 73 atoms): 64 to 73 s each on 16 vCPUs (AMD EPYC, Intel Xeon).", "RPBE single point on a slab, with a search for lower electronic states, 2 runs (64 to 73 atoms): 50 to 90 s each on 16 vCPUs (AMD EPYC, Intel Xeon).", "rev-vdW-DF2 force constants of an adsorbate by finite differences in the DFT code, 2 runs (73 atoms): 310 to 468 s each on 16 vCPUs (AMD EPYC)."]}